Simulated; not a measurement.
{"formula": "Y2RhAu3Al4", "space_group": "P-4m2", "property": "orbital make-up of the electronic states", "method": {"name": "r²SCAN, with Löwdin's projections of the states", "program": "our DFT code", "known_error": "In our tests on 61 crystals, our DFT code and VASP agreed within 0.05 eV on a centre and 1 point on a share nine times in ten, but another choice of orbitals often changes a share by 10 to 60% of itself, and typically moves a centre by 0.1 eV, or by 0.3 for an early metal's d and 0.7 for a metal's p."}, "notes": ["Our DFT code projects the states on free atoms' orbitals, made orthogonal by Löwdin's method, and our own script averages over energy, so counts and shares are approximate.", "A shell's centre is the mean energy of the middle 80% of its filled states, over all its element's atoms, and its marks are the means around their 10% and 90% points. Its count includes its share of the bonds, so a formally empty shell has one too.", "Energies are from the Fermi level, and states are counted down to −12 eV, or −17 for Y 4d and Al 3p. A shell may have gaps between its marks, so its centre is a mean and needn't be a level. Weight in a distant band can pull a mark far out, and the centre too.", "Densities of states are of both spins, and are converged to about 5%, except beside narrow peaks and in dips. Those at the Fermi level are averaged over about 0.1 eV, so beside a steep edge they take in its tail.", "The rest of the states lies in shells that aren't named, such as most elements' outer s, or in no orbital, as between the atoms. Most metals' empty p shells aren't projected on, so their neighbours' counts and shares take in part of that weight.", "The d shell of Y is wide enough to take in part of the neighbours' states, so its weight in the filled states and at the Fermi level can be too high.", "These states are calculated without spin–orbit coupling, which would split Au 5d."], "structure": {"cell": {"a": 4.211, "c": 10.647}, "sites": [["Y", "2g", 0, 0.5, 0.2474], ["Rh", "1a", 0, 0, 0], ["Au", "1b", 0.5, 0.5, 0], ["Au", "2g", 0, 0.5, 0.6394], ["Al", "1c", 0.5, 0.5, 0.5], ["Al", "1d", 0, 0, 0.5], ["Al", "2g", 0, 0.5, 0.8727]], "relaxed_in": "r²SCAN", "starting_structure": "a calculated one from the Alexandria database"}, "values": {"filled_shells": {"Y 4d": {"electrons_per_atom": 2.0, "centre_eV": -2.41, "lower_mark_eV": -6.7, "upper_mark_eV": -0.3}, "Rh 4d": {"electrons_per_atom": 8.5, "centre_eV": -2.63, "lower_mark_eV": -4.5, "upper_mark_eV": -1.4}, "Au 5d": {"electrons_per_atom": 9.5, "centre_eV": -5.86, "lower_mark_eV": -6.7, "upper_mark_eV": -4.5}, "Al 3p": {"electrons_per_atom": 2.4, "centre_eV": -3.36, "lower_mark_eV": -7.2, "upper_mark_eV": -0.6}}, "states_at_the_fermi_level_per_eV_per_atom": 0.53, "mean_states_per_eV_per_atom_in_ranges_from_the_fermi_level": {"−1.5 to 0 eV": 0.47, "−0.3 to 0 eV": 0.44, "0 to 0.3 eV": 0.54, "0 to 1.5 eV": 0.41}, "shares_at_the_fermi_level_percent": {"Y 4d": 32, "Al 3p": 29, "Rh 4d": 19, "Au 5d": 8, "the rest": 12}, "states_at_the_fermi_level_per_eV_per_atom_of_its_element": {"Y 4d": 0.84, "Rh 4d": 1.03, "Au 5d": 0.14, "Al 3p": 0.39}}, "ground_state": {"method": "r²SCAN", "program": "our DFT code", "energy_above_hull_meV_per_atom": 65, "magnetic_order": "none"}, "notes_on_the_results": {"notes": ["Within 1.5 eV of the Fermi level the density of states, per eV and atom and averaged over about 0.1 eV, is highest (0.58) at −0.70 eV. Within 1.5 eV of the Fermi level it is lowest (0.32) at +0.90 eV."]}, "run_times": {"this_property": ["Our DFT code, r²SCAN single point with density of states (10 atoms, 324 k-points, 1,792-point k-mesh for the density of states): 29 s on 16 vCPUs (AMD EPYC)."]}}